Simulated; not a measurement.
{"formula": "Y7ScO12", "space_group": "C2/c", "property": "Seebeck coefficient against doping and temperature", "of": {"carriers": "holes"}, "method": {"name": "Boltzmann equation at a constant relaxation time, on r²SCAN's bands with spin–orbit coupling", "program": "The DFT code and BoltzTraP2 26.3.1"}, "notes": ["BoltzTraP2 interpolated the bands from 178 k-points that symmetry leaves distinct, and misses further points near the edges by about 2 meV.", "Each mass is that of one parabolic band with as many holes and the same conductivity or Seebeck coefficient.", "The values without an axis are for grains of all orientations side by side. In so low a symmetry the axes are the conductivity's principal ones, which are found anew at each doping and temperature.", "While one sign of carrier conducts, the coefficient depends on how the relaxation time changes with energy, and not on its length. The second set of values has scattering in proportion to the density of states, which in doped crystals missed measurements by more, nearly always falling short, and sometimes had the wrong sign.", "Doping only moves the Fermi level in the static crystal's bands, which is crude at 10²¹ per cm³. Phonon drag and polarons are left out, and whether the crystal can be so doped or so heated isn't calculated.", "The remaining notes are on the crystal's structure and ground state.", "The gap in r²SCAN is typically 20 to 30% too narrow, by our tests."], "caution": "Some of these results are doubtful; see the notes after them.", "values": {"net_doping_per_cm3": [1e+18, 1e+19, 1e+20, 1e+21], "seebeck_coefficient_microvolt_per_K": {"300 K": [765, 567, 369, 170], "600 K": [811, 612, 414, 214], "900 K": [842, 644, 445, 247]}, "seebeck_coefficient_with_scattering_by_density_of_states_microvolt_per_K": {"300 K": [742, 543, 347, 162], "600 K": [804, 606, 408, 210], "900 K": [832, 634, 436, 236]}, "seebeck_coefficient_by_axis_microvolt_per_K": {"best conducting": {"300 K": [752, 554, 356, 176], "600 K": [815, 616, 418, 217], "900 K": [843, 645, 446, 247]}, "second": {"300 K": [774, 575, 377, 161], "600 K": [804, 606, 407, 208], "900 K": [838, 640, 441, 243]}, "third": {"300 K": [771, 572, 374, 174], "600 K": [813, 615, 416, 216], "900 K": [846, 647, 449, 250]}}, "conductivity_over_relaxation_time_1e18_per_ohm_m_s": {"300 K": [0.0051, 0.051, 0.5, 4.6], "600 K": [0.0035, 0.035, 0.35, 3.3], "900 K": [0.0027, 0.027, 0.27, 2.5]}, "conductivity_over_relaxation_time_by_axis_1e18_per_ohm_m_s": {"best conducting": {"300 K": [0.0054, 0.054, 0.53, 5.0], "600 K": [0.0039, 0.039, 0.39, 3.6], "900 K": [0.003, 0.03, 0.3, 2.8]}, "second": {"300 K": [0.0053, 0.053, 0.53, 4.7], "600 K": [0.0035, 0.035, 0.35, 3.2], "900 K": [0.0026, 0.026, 0.26, 2.4]}, "third": {"300 K": [0.0045, 0.044, 0.44, 4.1], "600 K": [0.0032, 0.032, 0.32, 3.0], "900 K": [0.0024, 0.024, 0.24, 2.3]}}, "fermi_level_below_the_valence_band_top_eV": {"300 K": [-0.18, -0.12, -0.06, 0.01], "600 K": [-0.4, -0.28, -0.16, -0.04], "900 K": [-0.64, -0.46, -0.29, -0.1]}, "conductivity_mass_in_electron_masses": {"300 K": [5.6, 5.6, 5.6, 6.1], "600 K": [8.0, 8.0, 8.0, 8.6], "900 K": [11, 11, 11, 11]}, "seebeck_mass_in_electron_masses": {"300 K": [8.2, 8.2, 8.1, 7.4], "600 K": [5.8, 5.8, 5.8, 5.4], "900 K": [5.0, 5.0, 4.9, 4.7]}, "highest_power_factor_over_relaxation_time_1e10_W_per_m_K2_s": {"300 K": 13, "600 K": 15, "900 K": 15}, "doping_at_that_power_factor_per_cm3": {"300 K": 8e+20, "600 K": 1e+21, "900 K": 1e+21}, "seebeck_coefficient_at_that_power_factor_microvolt_per_K": {"300 K": 190, "600 K": 214, "900 K": 247}, "gap_of_these_bands_eV": 4.53}, "structure": {"cell": {"a": 14.833, "b": 10.518, "c": 10.51, "beta": 134.84}, "sites": [["Y", "4a", 0, 0, 0], ["Y", "4e", 0, 0.2203, 0.25], ["Y", "4e", 0, 0.7117, 0.25], ["Y", "8f", 0.216, 0.2514, 0.7176], ["Y", "8f", 0.2461, 0.4981, 0.5302], ["Sc", "4b", 0, 0.5, 0], ["O", "8f", 0.0903, 0.3738, 0.4571], ["O", "8f", 0.1003, 0.1314, 0.7436], ["O", "8f", 0.1262, 0.364, 0.0338], ["O", "8f", 0.1314, 0.1403, 0.2296], ["O", "8f", 0.1356, 0.41, 0.7628], ["O", "8f", 0.1408, 0.1008, 0.5104]], "relaxed_in": "r²SCAN", "starting_structure": "an ordered model of a disordered alloy, made by putting other elements into a structure from the Materials Project or the Crystallography Open Database and relaxing it with the learned potential PET-OMat"}, "ground_state": {"method": "r²SCAN", "program": "dft", "energy_above_hull_meV_per_atom": 14, "magnetic_order": "none"}, "notes_on_the_results": {"notes": ["The holes are so heavy that they may hop rather than move in bands, which the calculation assumes.", "The bands have a gap of 4.53 eV, against a gap of 4.53 eV without spin–orbit coupling.", "Within 0.3 eV of their top, the valence bands have maxima at Γ (one valley), at Γ (one valley, 0.02 eV lower), at Γ (one valley, 0.05 eV lower), at the zone-boundary point k = (1, 0, 0) (one valley, 0.14 eV lower) and further off at other points. Here k is in the reciprocal axes of the conventional cell. Valleys with a barrier of under 15 meV between them count as one.", "The highest power factor is sought among the dopings of 10¹⁷ to 10²¹ per cm³ that give the coefficient the carriers' own sign, and leave the Fermi level within 0.5 eV of the gap. At 600 and 900 K it is still rising at one of those limits."], "on_the_method": {"known_error": "In our only tests with gaps over 1 eV in r²SCAN, on three oxides and TiCoSb, whose gaps reach 2.2 eV, it fell short of all 14 measured coefficients, typically by a third."}}, "run_times": {"this_property": ["r²SCAN+SOC single point with band energies, 4 runs (40 atoms, 24 k-points): from 46 s (bands at 24 k-points) to 2.0 min (bands at 69 k-points) on 16 vCPUs (AMD EPYC), summing to 5.7 min.", "BoltzTraP2, band interpolation and Boltzmann transport (40 atoms, 41 bands, 178 irreducible k-points): 6 s on 4 vCPUs (AMD EPYC).", "BoltzTraP2, band interpolation and search for valleys (40 atoms, 41 bands, 178 irreducible k-points): 3 s on 4 vCPUs (AMD EPYC).", "Together these used 92 vCPU-minutes."]}}